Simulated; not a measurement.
{"formula": "Sc(NH3)2Br3", "space_group": "P-1", "property": "electric field gradients and quadrupole couplings", "method": {"name": "r²SCAN+rVV10", "program": "dft", "known_error": "In our tests on 74 crystals, 83 quadrupole couplings of various elements lay typically 10% from the measured ones, and within 25% four times in five, though small ones can be far off."}, "notes": ["The gradients are for atoms at rest. Vzz is the tensor's principal value of largest size. A coupling is the size of eQVzz/h, for the isotope's tabulated quadrupole moment Q (Stone, IAEA, INDC(NDS)-0833, 2021). A site's number counts its element's sites in the structure's order.", "Our tests had no ²H, and no ¹⁴N in a molecule. Where water or a CH₃, NH₃ or NH₄ group turns, a measured coupling is an average, and can be far smaller.", "The remaining notes are on the crystal's structure and ground state.", "In a crystal of molecules, the gap in r²SCAN+rVV10 was typically 35 to 45% narrower than by G₀W₀ in our tests."], "caution": "Some of these results are doubtful; see the notes after them.", "structure": {"cell": {"a": 7.177, "b": 9.963, "c": 11.176, "alpha": 105.51, "beta": 90.87, "gamma": 109.56}, "sites": [["Sc", "2i", 0.1678, 0.2914, 0.195], ["Sc", "2i", 0.3164, 0.7251, 0.3045], ["N", "2i", 0.1856, 0.3089, 0.4031], ["N", "2i", 0.1912, 0.318, -0.001], ["N", "2i", 0.3714, 0.1578, 0.1665], ["N", "2i", 0.3786, 0.0999, 0.6474], ["H", "2i", 0.2077, 0.4152, 0.4558], ["H", "2i", 0.0646, 0.253, 0.94], ["H", "2i", 0.2139, 0.4252, 1], ["H", "2i", 0.0586, 0.2428, 0.4273], ["H", "2i", 0.2966, 0.0462, 0.1475], ["H", "2i", 0.2707, 0.139, 0.6833], ["H", "2i", 0.3009, 0.2832, 0.4333], ["H", "2i", 0.3065, 0.2928, 0.9583], ["H", "2i", 0.3339, 0.0545, 0.5537], ["H", "2i", 0.366, 0.0125, 0.6817], ["H", "2i", 0.4554, 0.1715, 0.0947], ["H", "2i", 0.4706, 0.1876, 0.2438], ["Br", "2i", 0.0176, 0.5134, 0.7582], ["Br", "2i", 0.1271, 0.9102, 0.3454], ["Br", "2i", 0.1503, 0.9327, 0.8658], ["Br", "2i", 0.3287, 0.7197, 0.5387], ["Br", "2i", 0.34, 0.731, 0.0733], ["Br", "2i", 0.4889, 0.4726, 0.741]], "relaxed_in": "r²SCAN+rVV10", "starting_structure": "a measured one from the Crystallography Open Database"}, "values": {"sites": {"Sc1": {"Vzz_1e21_V_per_m2": -2.35, "asymmetry": 0.65, "isotope": "45Sc", "quadrupole_coupling_size_MHz": 12.5, "highest_NQR_line_MHz": 2.56}, "Sc2": {"Vzz_1e21_V_per_m2": 1.59, "asymmetry": 1.0, "isotope": "45Sc", "quadrupole_coupling_size_MHz": 8.46, "highest_NQR_line_MHz": 1.62}, "N1": {"Vzz_1e21_V_per_m2": -5.78, "asymmetry": 0.03, "isotope": "14N", "quadrupole_coupling_size_MHz": 2.86, "highest_NQR_line_MHz": 2.16}, "N2": {"Vzz_1e21_V_per_m2": -5.74, "asymmetry": 0.02, "isotope": "14N", "quadrupole_coupling_size_MHz": 2.84, "highest_NQR_line_MHz": 2.15}, "N3": {"Vzz_1e21_V_per_m2": -5.58, "asymmetry": 0.01, "isotope": "14N", "quadrupole_coupling_size_MHz": 2.76, "highest_NQR_line_MHz": 2.07}, "N4": {"Vzz_1e21_V_per_m2": -5.56, "asymmetry": 0.08, "isotope": "14N", "quadrupole_coupling_size_MHz": 2.75, "highest_NQR_line_MHz": 2.11}, "H1": {"Vzz_1e21_V_per_m2": 3.37, "asymmetry": 0.08, "isotope": "2H", "quadrupole_coupling_size_MHz": 0.233, "highest_NQR_line_MHz": 0.179}, "H2": {"Vzz_1e21_V_per_m2": 3.48, "asymmetry": 0.07, "isotope": "2H", "quadrupole_coupling_size_MHz": 0.24, "highest_NQR_line_MHz": 0.185}, "H3": {"Vzz_1e21_V_per_m2": 3.37, "asymmetry": 0.08, "isotope": "2H", "quadrupole_coupling_size_MHz": 0.233, "highest_NQR_line_MHz": 0.179}, "H4": {"Vzz_1e21_V_per_m2": 3.5, "asymmetry": 0.07, "isotope": "2H", "quadrupole_coupling_size_MHz": 0.242, "highest_NQR_line_MHz": 0.186}, "H5": {"Vzz_1e21_V_per_m2": 3.46, "asymmetry": 0.07, "isotope": "2H", "quadrupole_coupling_size_MHz": 0.239, "highest_NQR_line_MHz": 0.184}, "H6": {"Vzz_1e21_V_per_m2": 3.46, "asymmetry": 0.07, "isotope": "2H", "quadrupole_coupling_size_MHz": 0.239, "highest_NQR_line_MHz": 0.183}, "H7": {"Vzz_1e21_V_per_m2": 3.39, "asymmetry": 0.07, "isotope": "2H", "quadrupole_coupling_size_MHz": 0.234, "highest_NQR_line_MHz": 0.18}, "H8": {"Vzz_1e21_V_per_m2": 3.37, "asymmetry": 0.07, "isotope": "2H", "quadrupole_coupling_size_MHz": 0.233, "highest_NQR_line_MHz": 0.179}, "H9": {"Vzz_1e21_V_per_m2": 3.33, "asymmetry": 0.08, "isotope": "2H", "quadrupole_coupling_size_MHz": 0.23, "highest_NQR_line_MHz": 0.177}, "H10": {"Vzz_1e21_V_per_m2": 3.45, "asymmetry": 0.06, "isotope": "2H", "quadrupole_coupling_size_MHz": 0.238, "highest_NQR_line_MHz": 0.182}, "H11": {"Vzz_1e21_V_per_m2": 3.36, "asymmetry": 0.07, "isotope": "2H", "quadrupole_coupling_size_MHz": 0.232, "highest_NQR_line_MHz": 0.179}, "H12": {"Vzz_1e21_V_per_m2": 3.37, "asymmetry": 0.07, "isotope": "2H", "quadrupole_coupling_size_MHz": 0.233, "highest_NQR_line_MHz": 0.179}, "Br1": {"Vzz_1e21_V_per_m2": -10.8, "asymmetry": 0.18, "Vzz_axis": "along c", "isotope": "79Br", "quadrupole_coupling_size_MHz": 80.8, "highest_NQR_line_MHz": 40.6}, "Br2": {"Vzz_1e21_V_per_m2": 9.02, "asymmetry": 0.68, "Vzz_axis": "towards a neighbouring Sc", "isotope": "79Br", "quadrupole_coupling_size_MHz": 67.3, "highest_NQR_line_MHz": 36.2}, "Br3": {"Vzz_1e21_V_per_m2": 9.06, "asymmetry": 0.15, "Vzz_axis": "towards a neighbouring Sc", "isotope": "79Br", "quadrupole_coupling_size_MHz": 67.7, "highest_NQR_line_MHz": 34.0}, "Br4": {"Vzz_1e21_V_per_m2": 10.2, "asymmetry": 0.11, "Vzz_axis": "towards a neighbouring Sc", "isotope": "79Br", "quadrupole_coupling_size_MHz": 76.0, "highest_NQR_line_MHz": 38.1}, "Br5": {"Vzz_1e21_V_per_m2": 9.91, "asymmetry": 0.1, "Vzz_axis": "towards a neighbouring Sc", "isotope": "79Br", "quadrupole_coupling_size_MHz": 74.0, "highest_NQR_line_MHz": 37.1}, "Br6": {"Vzz_1e21_V_per_m2": -12.4, "asymmetry": 0.21, "Vzz_axis": "along c", "isotope": "79Br", "quadrupole_coupling_size_MHz": 92.4, "highest_NQR_line_MHz": 46.6}}}, "ground_state": {"method": "r²SCAN+rVV10", "program": "dft", "energy_above_hull_meV_per_atom": 0, "magnetic_order": "none"}, "notes_on_the_results": {"notes": ["By Löwdin's projections, Br1's p orbital along the axis of Vzz holds 1.89 electrons, and the two across it 1.78 each on average; Br4's p orbital along the axis of Vzz holds 1.78 electrons, and the two across it 1.89 each on average; Br6's p orbital along the axis of Vzz holds 1.91 electrons, and the two across it 1.79 each on average. These counts move charge from anions to cations, so they compare only between sites with like neighbours, and to about 0.03 electron. In our tests an imbalance of under 0.2 electron followed the gradient poorly.", "Where the asymmetry is near 1, Vzz's sign and axis say little."]}, "run_times": {"this_property": ["r²SCAN+rVV10 single point with electric field gradients (48 atoms, 64 k-points): 22 s on 16 vCPUs (AMD EPYC).", "r²SCAN+rVV10 single point (48 atoms, 64 k-points): 34 s on 16 vCPUs (AMD EPYC).", "Together these used 15 vCPU-minutes."]}}